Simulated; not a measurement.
{"formula": "Hg4Se3S", "space_group": "Pmn2_1", "property": "surface energy and work function", "of": {"face": "(1 1 0)", "termination": "HgSe, with HgSe at 0.45 Å and HgSe at 1.36 Å beneath it as cut"}, "method": {"name": "r²SCAN+rVV10 on a slab", "program": "dft"}, "notes": ["The cut breaks 7.5 Hg–Se (2.66 Å) bonds per nm², for the two new faces together.", "The slab is bare and stoichiometric. A learned potential (PET-OMat) chose its cut and starting positions, from which r²SCAN+rVV10 relaxed it.", "The values leave out spin–orbit coupling."], "caution": "Some of these results are doubtful; see the notes after them.", "structure": {"cell": {"a": 8.591, "b": 7.447, "c": 7.035}, "sites": [["Hg", "2a", 0, 0.1547, 0], ["Hg", "2a", 0, 0.8276, 0.4856], ["Hg", "4b", 0.244, 0.671, 0.0025], ["Se", "2a", 0, 0.1619, 0.6215], ["Se", "4b", 0.2486, 0.333, 0.1232], ["S", "2a", 0, 0.8319, 0.1219]], "relaxed_in": "r²SCAN+rVV10", "starting_structure": "a calculated one from the Alexandria database", "slab": {"atoms": 32, "thickness_A": 11.3, "surface_cell": {"a": 7.03, "b": 11.37, "gamma": 90.0}}}, "values": {"surface_energy_J_per_m2": null, "work_function_eV": null}, "ground_state": {"method": "r²SCAN+rVV10", "program": "dft", "energy_above_hull_meV_per_atom": 34, "magnetic_order": "none"}, "notes_on_the_results": {"notes": ["More than 3.5 Å below the face, neighbouring atoms move 0.6 Å against each other as the slab relaxes, so it may no longer be a piece of this crystal. So its figures are unreliable, and none is given as a value.", "The remaining notes are on the crystal's structure and ground state.", "The ground state's bands, in r²SCAN+rVV10, touch or overlap only slightly, and that functional can close a real gap."], "on_the_method": {"known_error": "None applies, since it gives no value."}}, "run_times": {"this_property": ["The learned potential PET-OMat, first guess at the structure, which DFT may not use (16 atoms): 8 s on 4 vCPUs (AMD EPYC).", "The learned potential PET-OMat, screening and relaxations of candidate slabs, 3 runs (at most 112 atoms): from 50 s (1 face) to 4.5 min (13 faces) on 16 vCPUs, summing to 6.2 min.", "r²SCAN+rVV10 relaxation in a fixed cell (32 atoms, 24 k-points, cell with vacuum, 9 steps): 8 s on one H100 GPU.", "r²SCAN+rVV10 relaxation in a fixed cell (32 atoms, 24 k-points, cell with vacuum, 9 steps): 2.7 min on 16 vCPUs (AMD EPYC).", "r²SCAN+rVV10 single point, 5 runs: from 2.2 min (16 atoms, 504 k-points) to 8.5 min (32 atoms, 40 k-points, cell with vacuum) on 4 vCPUs (Intel Xeon), summing to 24 min.", "r²SCAN+rVV10 single point with band energies (32 atoms, 40 k-points, bands at 14 k-points, cell with vacuum): 2.0 min on 16 vCPUs (AMD EPYC).", "r²SCAN+rVV10 relaxation in a fixed cell (32 atoms, 30 k-points, cell with vacuum, 7 steps): 8 s on one H100 GPU.", "r²SCAN+rVV10 relaxation in a fixed cell, 2 runs (32 atoms, 30 k-points, cell with vacuum): 92 s (5 steps) and 2.0 min (9 steps) on 16 vCPUs (Intel Xeon).", "r²SCAN+rVV10 single point, 3 runs (32 atoms, cell with vacuum): from 60 s (56 k-points) to 1.8 min (64 k-points) on 16 vCPUs, summing to 4.3 min.", "r²SCAN+rVV10 single point with band energies, 2 runs (32 atoms, cell with vacuum): 84 s (64 k-points, bands at 20 k-points) and 2.5 min (56 k-points, bands at 16 k-points) on 16 vCPUs.", "Together these used 7.6 vCPU-hours and 16 s of an H100.", "These runs were for 5 cuts of its faces together."]}}